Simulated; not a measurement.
{"formula": "La8Ir3PtAu4", "space_group": "R-3m", "property": "Bader charges", "method": {"name": "r²SCAN, with Bader's analysis of the density", "program": "our DFT code", "known_error": "In our tests on over 100 crystals, our DFT code's and VASP's mean charges of an element differed by 0.01 e in the median, and by about 0.3 e at most, in perchlorates, where our DFT code's match a calculation with all the electrons."}, "notes": ["Sites are numbered by element in the order of the structure's list, and are given only where an element's atoms differ by 0.05 e or more.", "A Bader charge is not an oxidation state: in a salt it's usually smaller, and in an alloy it also counts how the atoms share the space.", "Our own script averages the atoms' charges, and gives any maximum of the density on a bond between two like atoms of a non-metal or metalloid to those atoms.", "Electrons between the atoms, as in an electride, count as an atom's unless the density has a maximum there.", "The values leave out spin–orbit coupling."], "values": {"mean_charges_e": {"La": 1.5, "Ir": -1.83, "Pt": -1.65, "Au": -1.21}, "charges_of_unlike_sites_e": {"Au1": -1.26, "Au2": -1.19}, "mean_basin_volumes_Å3": {"La": 22.6, "Ir": 32.4, "Pt": 32.6, "Au": 34.9}}, "structure": {"cell": {"a": 8.506, "c": 21.552}, "sites": [["La", "6c", 0, 0, 0.2399], ["La", "18h", 0.1632, 0.8368, 0.0929], ["Ir", "9d", 0.5, 0, 0.5], ["Pt", "3b", 0, 0, 0.5], ["Au", "3a", 0, 0, 0], ["Au", "9e", 0.5, 0, 0]], "relaxed_in": "r²SCAN", "starting_structure": "a calculated one from the Alexandria database"}, "ground_state": {"method": "r²SCAN", "program": "our DFT code", "energy_above_hull_meV_per_atom": 33, "magnetic_order": "none"}, "run_times": {"this_property": ["Our DFT code, r²SCAN single point with Bader charges (16 atoms, 8×8×8 k-mesh): 28 s on 16 vCPUs (AMD EPYC)."]}}